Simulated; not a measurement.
{"formula": "Y(SeO3)F", "space_group": "P2_1/m", "property": "point defect", "of": {"defect": "Cl on O's site", "site": ["O", "2e", 0.0777, 0.25, 0.4796]}, "method": {"name": "r²SCAN supercell at one k-point, searched from several starting structures in PBEsol, corrected for its size, and set against HSE06's band edges", "program": "VASP 6.6.1, with our DFT code for the band edges and the permittivity, and pydefect 0.10.1 for the correction", "known_error": "Twenty donors' levels were 0.15 eV from measured ones on average, but the seven deeper than 0.1 eV were 0.4 off and the worst 1.4; formation energies were 0.5 eV off for Schottky and Frenkel pairs, nearly all in halides, and a like calculation of neutral oxygen vacancies was 0.8 eV off."}, "notes": ["Charges from +1 to −1 were calculated, in a supercell of 48 atoms whose images lie 9.6 Å apart. There, at one mean-value k-point, away from Γ, VASP relaxed twelve defect structures with PBEsol, and then, with r²SCAN, the best at each charge that the defect held. A relaxation stops, often at its first step in the second functional, once it is predicted to gain under 4 meV more in the first or 8 meV in the second, and that gain is counted. One that runs out of steps may have up to 50 meV left. The size correction (after Kumagai and Oba) uses a static permittivity of 4.9 to 10.1 by axis. Of two sites it is on the one that is lowest at a charge of +1, by 0.30 eV in PBEsol. Its other charges were started only there, and on another site its levels may differ.", "The remaining notes are on the crystal's structure and ground state.", "A real form can lie above another if it is made at high pressure or temperature. DFT can also misrank two forms, as r²SCAN puts rutile above anatase, and hcp Co above bcc.", "The gap in r²SCAN is typically 20 to 30% too narrow, by our tests."], "caution": "Some of these results are doubtful; see the notes after them.", "structure": {"cell": {"a": 4.387, "b": 7.013, "c": 6.562, "beta": 95.62}, "sites": [["Y", "2e", 0.0397, 0.25, 0.1326], ["Se", "2e", 0.8175, 0.25, 0.6486], ["O", "2e", 0.0777, 0.25, 0.4796], ["O", "4f", 0.0564, 0.574, 0.1806], ["F", "2e", 0.5392, 0.25, 0.1412]], "relaxed_in": "r²SCAN", "starting_structure": "a calculated one from the Materials Project"}, "values": {"host_band_gap_eV": 5.5, "stable_charges": [1, 0, -1], "transition_levels": [{"charges": "+1/0", "above_valence_band_eV": 2.25, "below_conduction_band_eV": 3.25}, {"charges": "0/-1", "above_valence_band_eV": 3.17, "below_conduction_band_eV": 2.32}], "formation_energy_with_fermi_level_at_valence_band_top_eV": {"+1": -0.42, "0": 1.82, "-1": 5.0}, "formation_energy_with_fermi_level_in_mid_gap_eV": 1.82, "growth_for_these_energies": {"favours_the_defect": "most", "chemical_potentials_from_elements_at_0_K_eV": {"Cl": -1.2, "O": -1.42}, "in_equilibrium_with": ["the phases into which the crystal would decompose, in its place", "Cl₂ gas at 1000 K and 1 bar", "elemental Se", "solid YF₃ from the Materials Project", "solid Y₃(SeO₃)₄F (structure by analogy)", "solid Y₃O₂F₅ (structure by analogy)"]}, "unpaired_electrons": {"+1": 0, "0": 1, "-1": 0}, "capture_of_a_carrier": {"charge_before": -1, "captures": "hole", "zero_phonon_line_eV": 3.17, "relaxation_energy_eV": 1.19, "mean_phonon_energy_meV": 54, "huang_rhys_factor": null, "classical_barrier_to_nonradiative_capture_eV": 0.82, "emission_peak_if_radiative_eV": 1.98, "emission_width_at_300_K_eV": 0.68}}, "ground_state": {"method": "r²SCAN", "program": "our DFT code", "energy_above_hull_meV_per_atom": 11, "magnetic_order": "none"}, "notes_on_the_results": {"notes": ["Aligned by the mean electrostatic potential, HSE06's valence-band top lies 0.60 eV below r²SCAN's, and its conduction-band bottom 0.46 eV above r²SCAN's, whose gap is 4.44 eV with the supercell's settings. Unless it is said below, a deep level stays put while those edges move, so its depth changes by that edge's shift.", "At a charge of +1, it has 1 Se at 2.28 Å and 1 Y at 2.77 Å, where O had 1 Se at 1.67 Å and 1 Y at 2.27 Å, and lies 0.5 Å off the site. At a charge of 0, with one unpaired electron and 58% of the atoms' spin on one Se, it has 1 Y at 2.59 Å, 2 Se at 2.76 to 3.01 Å and 3 O at 3.05 to 3.16 Å, where O had 1 Se at 1.67 Å, 1 Y at 2.27 Å and 3 O at 2.66 to 3.00 Å, and lies 0.5 Å off the site, and one Se atom has moved 0.8 Å away from the defect's site. At a charge of −1, it has 1 Y at 2.60 Å, 2 Se at 2.99 to 3.12 Å and 2 O at 3.00 to 3.08 Å, where O had 1 Se at 1.67 Å, 1 Y at 2.27 Å and 2 O at 2.66 to 3.00 Å (of which 1 Se is now 3.19 Å away), and lies 0.7 Å off the site, and one Se atom has moved 1.3 Å away from the defect's site.", "These energies put the crystal 11 meV per atom above its competing phases of other formulas, which is within the functional's error, so it is taken as level with them, which narrows the chemical potentials' range or fixes them.", "At a charge of −1 the defect can capture a hole from the valence-band top, which frees 3.17 eV. The atoms then move, by 7.6 amu^½ Å in mass-weighted distance, and give 1.19 eV to phonons, so the emission peaks at 1.98 eV. Of that relaxation, 0.40 eV is the correction for the cell's size, mostly for the ions' polarisation beyond it. The motion and its forces are only those within the cell. By the forces that set off that motion, the phonons' mean energy is 54 meV, and so the Huang–Rhys factor is 22. That makes the band 0.60 eV wide at half its height in the cold, and 0.68 eV at 300 K. The two states' parabolas cross 0.82 eV up, which is the classical barrier to capture without light. Any error in HSE06's gap passes into these energies. Stiff modes rule the phonons' mean energy, and far softer ones the atoms' motion, so that Huang–Rhys factor can't be trusted. The hole is taken from its band's edge, though by this method it first traps itself in this crystal, by 0.65 eV, which would lower the zero-phonon line by as much. In our tests in GaN, this method's emission peaks were 0.15 to 0.9 eV too low.", "Cl₂, F₂ and O₂ are taken as no richer than at 1000 K and 1 bar, and all else is at 0 K. With the Fermi level less than 0.42 eV above the valence-band top, or less than 0.50 eV below the conduction-band bottom, its energy is below zero, so it would form until it had pushed the Fermi level back.", "Only the nearest neighbours are listed, so longer bonds may be left out. HSE06 often makes so wide a gap too narrow, by a few tenths of an eV or, in the widest, by over 2 eV, so levels may lie further from one edge or both than is given, and one just inside the true gap may be missed. The edges' error also passes into the formation energies of charged states, and of those with a shallow or localised carrier.", "The remaining notes are on the crystal's structure and ground state.", "Another structure of this formula, one from the Materials Project in space group P2_1/c, lies 7 meV per atom below the crystal."]}, "run_times": {"this_property": ["Our DFT code, r²SCAN single point (12 atoms, 48 k-points): 6 s on 4 vCPUs (Intel Xeon 6975P-C).", "Our DFT code, HSE06 single point with band energies (12 atoms, 24 k-points, bands at 3 k-points): 42 s on 16 vCPUs (Intel Xeon).", "Our DFT code, r²SCAN single point with band energies (12 atoms, 84 k-points, bands at 4 k-points): 10 s on 4 vCPUs (Intel Xeon 6975P-C).", "Our DFT code, r²SCAN DFPT Γ-point phonons, permittivity and Born charges with their ground state (12 atoms, 48 k-points, further k-points of its own for the field's response): 40 s on 4 vCPUs (AMD EPYC 9R45).", "pydefect, finite-size charge corrections, 12 runs: 2 to 3 s each on 4 vCPUs, summing to 27 s.", "Its runs, timed or not, include those on the perfect crystal, and any on an element, but not those behind its hull of competing phases."]}}